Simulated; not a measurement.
{"formula": "MnRhAs2", "space_group": "P-3m1", "property": "magnetic moments under pressure", "method": {"name": "r²SCAN, from cells of slightly less and more volume with the shape and atoms relaxed, at 0 K", "program": "dft", "known_error": "In our tests of r²SCAN on three strongly magnetic metals, the net moment's fall with pressure was within 12% of the measured one in two of them, but three times too small in YFe₂, and in 29 crystals whose d ln m/d ln V was 1 or more, another meta-GGA found no magnetic order in half, and typically differed by a factor of two in the rest."}, "notes": ["The remaining notes are on the crystal's structure and ground state.", "r²SCAN can give a metal moments that are too large, or that the real one lacks, and can choose the wrong order."], "caution": "The crystal's structure or ground state is in some doubt; see the notes after the results.", "structure": {"cell": {"a": 3.823, "c": 5.393}, "sites": [["Mn", "1a", 0, 0, 0], ["Rh", "1b", 0, 0, 0.5], ["As", "2d", "1/3", "2/3", 0.2717]], "relaxed_in": "r²SCAN", "starting_structure": "a calculated one from the Open Quantum Materials Database"}, "values": {"log_moment_slope_with_log_volume": 0.58, "hydrostatic_bulk_modulus_GPa": 110}, "ground_state": {"method": "r²SCAN", "program": "dft", "energy_above_hull_meV_per_atom": 57, "magnetic_order": "ferromagnetic", "kind_of_order_is_decided_in_this_method": false}, "notes_on_the_results": {"notes": ["With 2% less and more volume (steps of 0.02 in ln V), and the shape and atoms relaxed, in the same magnetic order, the pressure changes by +2.29 and −2.10 GPa, which is a bulk modulus of 110 GPa. Each 1% of volume changes a by 0.34% and c by 0.31%.", "The integral of the spin density's size, which is 1.17 μB per atom, changes by −1.16% when squeezed and by +1.16% when stretched, so d ln m/d ln V is 0.58. The net moment changes by −0.021 and +0.019 μB per formula unit.", "The remaining notes are on the crystal's structure and ground state.", "The crystal's relaxation moved far from the starting structure.", "The crystal's relaxation began in space group P2_1/m with 8 atoms in the primitive cell, and ended within 0.03 Å of the higher symmetry of space group P-3m1.", "The magnetic order is undecided, since the lowest states are too close to rank with confidence."]}, "run_times": {"this_property": ["r²SCAN relaxation in a fixed cell, 7 runs (8 atoms, 648 k-points, spin-polarised): from 15 s (2 steps) to 64 s (3 steps) on 16 vCPUs, summing to 4.9 min."]}}